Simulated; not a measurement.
{"formula": "Ba3Pd4As4", "space_group": "Pmmm", "property": "electric field gradients and quadrupole couplings", "method": {"name": "r²SCAN", "program": "our DFT code", "known_error": "In our tests on 74 crystals, 83 quadrupole couplings of various elements lay typically 10% from the measured ones, and within 25% four times in five, though small ones can be far off."}, "notes": ["The gradients are for atoms at rest. Vzz is the tensor's principal value of largest size. A coupling is the size of eQVzz/h, for the isotope's tabulated quadrupole moment Q (Stone, IAEA, INDC(NDS)-0833, 2021). A site's number counts its element's sites in the structure's order."], "caution": "Some of these results are doubtful; see the notes after them.", "values": {"sites": {"Ba1": {"Vzz_1e21_V_per_m2": -3.96, "asymmetry": 0.18, "isotope": "137Ba", "quadrupole_coupling_size_MHz": 22.6, "highest_NQR_line_MHz": 11.4}, "Ba2": {"Vzz_1e21_V_per_m2": 4.81, "asymmetry": 0.04, "isotope": "137Ba", "quadrupole_coupling_size_MHz": 27.4, "highest_NQR_line_MHz": 13.7}, "Pd1": {"Vzz_1e21_V_per_m2": null}, "Pd2": {"Vzz_1e21_V_per_m2": null}, "Pd3": {"Vzz_1e21_V_per_m2": null}, "As1": {"Vzz_1e21_V_per_m2": 9.18, "asymmetry": 0.11, "Vzz_axis": "along c (along its bonds to As and Pd)", "isotope": "75As", "quadrupole_coupling_size_MHz": 69.0, "highest_NQR_line_MHz": 34.6}, "As2": {"Vzz_1e21_V_per_m2": 23.4, "asymmetry": 0.55, "Vzz_axis": "along c (towards a neighbouring As)", "isotope": "75As", "quadrupole_coupling_size_MHz": 176, "highest_NQR_line_MHz": 92.4}}}, "structure": {"cell": {"a": 4.433, "b": 4.552, "c": 12.854}, "sites": [["Ba", "1a", 0, 0, 0], ["Ba", "2s", 0.5, 0, 0.2986], ["Pd", "1c", 0, 0, 0.5], ["Pd", "1h", 0.5, 0.5, 0.5], ["Pd", "2r", 0, 0.5, 0.1922], ["As", "2r", 0, 0.5, 0.3913], ["As", "2t", 0.5, 0.5, 0.1008]], "relaxed_in": "r²SCAN", "starting_structure": "a guess, made by putting other elements into another crystal's structure, and relaxing or resizing it with learned potentials"}, "ground_state": {"method": "r²SCAN", "program": "our DFT code", "energy_above_hull_meV_per_atom": 0, "magnetic_order": "none"}, "notes_on_the_results": {"notes": ["In 10²¹ V/m², Vzz comes out as +5.96 (asymmetry 0.13) at Pd1, +5.45 (asymmetry 0.04) at Pd2 and +12.0 (asymmetry 0.26) at Pd3. That isn't given as a value, since it's what is left of large parts that cancel, on which our codes have disagreed.", "By Löwdin's projections, As1's p orbital along the axis of Vzz holds 1.11 electrons, and the two across it 1.26 each on average; As2's p orbital along the axis of Vzz holds 0.98 electrons, and the two across it 1.35 each on average. These counts move charge from anions to cations, so they compare only between sites with like neighbours, and to about 0.03 electron. In our tests such counts followed large changes of a gradient, but not always those of about 10%.", "At Ba1 and Ba2, a coarser mesh of k-points may change the gradient by up to a quarter, or by 0.04 × 10²¹ V/m² where it is small.", "The remaining notes are on the crystal's structure and ground state.", "An estimate puts this formula's other structure higher. It rests on a stored DFT result in VASP's r²SCAN, shifted by a fit to the scale of our DFT code's r²SCAN. Only the shift depends on a structure that a learned potential relaxed."]}, "run_times": {"this_property": ["Our DFT code, r²SCAN single point with electric field gradients, 2 runs (11 atoms): 12 s (378 k-points) and 16 s (726 k-points) on 16 vCPUs (AMD EPYC).", "Our DFT code, r²SCAN single point (11 atoms, 378 k-points): 24 s on 16 vCPUs (Intel Xeon).", "Together these used 14 vCPU-minutes."]}}